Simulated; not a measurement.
{"formula": "Cs3LaAc2S6", "space_group": "C2/m", "property": "band gap under pressure", "method": {"name": "r²SCAN+rVV10, from cells of slightly less and more volume with the shape and atoms relaxed, at 0 K", "program": "dft", "known_error": "In our tests of r²SCAN on nine mostly stiff crystals without moments, the gap's dE/d ln V was on average 1.0 eV from the measured one and its dE/dP 7 meV per GPa, though a soft crystal's error per GPa can be many times that."}, "notes": ["The slopes leave out spin–orbit coupling, which can change them.", "The remaining notes are on the crystal's structure and ground state.", "The gap in r²SCAN+rVV10 is typically 20 to 30% too narrow, by our tests."], "values": {"gap_slope_with_pressure_meV_per_GPa": -35.0, "gap_slope_with_log_volume_eV": 1.38, "least_direct_gap_slope_with_log_volume_eV": 1.17, "hydrostatic_bulk_modulus_GPa": 39.4}, "structure": {"cell": {"a": 7.63, "b": 13.215, "c": 8.443, "beta": 107.55}, "sites": [["Cs", "2a", 0, 0, 0], ["Cs", "4g", 0, 0.3326, 0], ["La", "2d", 0, 0.5, 0.5], ["Ac", "4h", 0, 0.1666, 0.5], ["S", "4i", 0.2386, 0, 0.6931], ["S", "8j", 0.2272, 0.3371, 0.6927]], "relaxed_in": "r²SCAN+rVV10", "starting_structure": "a calculated one from the Alexandria database"}, "ground_state": {"method": "r²SCAN+rVV10", "program": "dft", "energy_above_hull_meV_per_atom": 3, "band_gap_eV": 2.89, "band_gap_with_spin_orbit_eV": 2.84, "magnetic_order": "none"}, "notes_on_the_results": {"notes": ["With 2% less and more volume (steps of 0.02 in ln V), and the shape and atoms relaxed, the pressure changes by +0.83 and −0.75 GPa, which is a bulk modulus of 39.4 GPa. Each 1% of volume changes a by 0.31%, b by 0.31% and c by 0.38%, and the angles too.", "The r²SCAN+rVV10 gap changes by −29 meV when squeezed and by +26 meV when stretched, so dE/d ln V is 1.38 eV and dE/dP is −35.0 meV per GPa.", "The least direct gap changes by −25 meV when squeezed and by +22 meV when stretched, so its dE/d ln V is 1.17 eV and its dE/dP is −29.6 meV per GPa."]}, "run_times": {"this_property": ["r²SCAN+rVV10 relaxation in a fixed cell, 7 runs (12 atoms, 100 k-points): from 31 s (1 step) to 85 s (4 steps) on 16 vCPUs (Intel Xeon), summing to 6.8 min.", "r²SCAN+rVV10 single point with band energies, 3 runs (12 atoms, 3×3×3 k-mesh, bands at 37 k-points): 8 to 16 s each on 16 vCPUs, summing to 37 s.", "Together these used 2.0 vCPU-hours."]}}